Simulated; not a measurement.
{"formula": "Ca2TeI2", "space_group": "P-3m1", "property": "spin–orbit splittings at the band edges", "method": {"name": "r²SCAN with spin–orbit coupling", "program": "dft", "known_error": "In our tests on 11 semiconductors with no atom heavier than tellurium, r²SCAN's split-off energies were typically 5% under the measured ones (in Carrier and Wei, arXiv:cond-mat/0403409), while its gaps are usually too narrow, and its spin splittings have had only one test against measurement (Sakano et al., arXiv:1205.3005)."}, "notes": ["The bands, and so the gap, were made self-consistent with spin–orbit coupling, with no atom moved.", "The crystal has an inversion, which with time reversal keeps every level twofold, so no band's spins are split.", "The remaining notes are on the crystal's structure and ground state.", "The gap in r²SCAN+rVV10 is typically 20 to 30% too narrow, by our tests.", "With spin–orbit coupling a gap in r²SCAN+rVV10 is usually too narrow, so it needn't be nearer the real one than the gap without."], "values": {"r²SCAN_gap_without_the_coupling_eV": 2.89, "r²SCAN_gap_with_the_coupling_eV": 2.61, "valence_top_at": "Γ", "conduction_bottom_at": "M", "valence_split_off_energy_eV": 0.82, "valence_spin_splitting_meV": 0, "valence_spin_splitting_coefficient_α_eV_Å": 0, "conduction_spin_splitting_meV": 0, "conduction_spin_splitting_coefficient_α_eV_Å": 0}, "structure": {"cell": {"a": 4.479, "c": 10.66}, "sites": [["Ca", "2d", "1/3", "2/3", 0.173], ["Te", "1a", 0, 0, 0], ["I", "2d", "1/3", "2/3", 0.662]], "relaxed_in": "r²SCAN+rVV10", "starting_structure": "a calculated one from the Alexandria database"}, "ground_state": {"method": "r²SCAN+rVV10", "program": "dft", "energy_above_hull_meV_per_atom": 2, "magnetic_order": "none"}, "notes_on_the_results": {"notes": ["Without the coupling, the valence edge at Γ has three levels within 127 meV. With it, the second pair of levels there lies 76 meV lower than the first, and the third 866 meV lower. That fits one threefold level which the crystal field has split, with a split-off energy of 821 meV, though the levels' orbitals weren't examined.", "Without the coupling, the conduction edge isn't a threefold level that lies clear of the other bands, so it gets no split-off energy.", "The remaining notes are on the crystal's structure and ground state.", "The crystal's relaxation began in space group C2/m with 5 atoms in the primitive cell, and ended within 0.03 Å of the higher symmetry of space group P-3m1."]}, "run_times": {"this_property": ["r²SCAN single point, 2 runs (5 atoms): 5 s (50 k-points) and 12 s (243 k-points) on 4 vCPUs (Intel Xeon).", "r²SCAN single point with band energies, 2 runs (5 atoms, 50 k-points): 7 s (bands at 17 k-points) and 15 s (bands at 103 k-points) on 4 vCPUs (Intel Xeon).", "r²SCAN+SOC single point with band energies (5 atoms, 50 k-points, with a search for the band edges over many further k-points): 6 s on 16 vCPUs (Intel Xeon).", "Together these used 4.2 vCPU-minutes."]}}